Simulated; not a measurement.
{"series": "Decomposition of MBr4 in the gas", "what_changes": "the metal M", "about": "These values are gathered from the members' own records, and the series may have further members that aren't given here. A pair of members is compared in the methods that have both. The methods disagree on it if two put it in opposite orders, each by more than any stated margin, and it's otherwise too close to tell if one is within that margin. Signs are counted likewise. A percentage is null where the mean size is within the margin. Agreement between methods doesn't show that they're right.", "quantities": [{"quantity": "log10 of the forward rate per second of the first step of decomposition, or of a ceiling on it, at 300 °C", "methods_and_checks": ["Single points in Gaussian bases in the DFT code, on PBE0-D3(BJ) structures, for the single steps that a search with the learned potential OrbMol-v2 found likeliest. Saddles have transition-state theory's rates, and bonds that break without one a ceiling, from rejoining at every collision. The rates are for 10 Pa of the vapour in 100 Pa of N2, and are forward ones alone, so less is lost where the products rejoin. Surfaces, chains and routes of several steps aren't counted, and can be far faster. Against 5 measured rates of silanes' and aluminium alkyls' eliminations at high pressure, the rates were off by a mean factor of 18.1 in ωB97M-V, 19.8 in PBE0-D3(BJ) and 86.0 in r²SCAN-D4. As free-energy barriers, in ωB97M-V, 8 differences between them of over 0.2 eV (0.68 on average) were 29% off, and 100% had the right sign. So ωB97M-V missed our pass mark (tenfold, with differences under 50% off and 85% right in sign). No transition metal's rate was checked, nor the slowing at low pressure."], "members": [{"member": "TiBr4", "note": "In ωB97M-V at 300 °C the fastest is TiBr4 → TiBr3 + Br, which has only a ceiling. Each channel is weighted by the share of the formula units that are in its reactant. Its own record has doubts.", "ωB97M-V": -9.1, "PBE0-D3(BJ)": -11.6, "r²SCAN-D4": -14.4, "ωB97M(2)": -13.2, "CCSD(T)": -12.6}, {"member": "ZrBr4", "note": "In ωB97M-V at 300 °C the fastest is ZrBr4 → ZrBr3 + Br, which has only a ceiling. Each channel is weighted by the share of the formula units that are in its reactant.", "ωB97M-V": -18.9, "PBE0-D3(BJ)": -20.0, "r²SCAN-D4": -20.7, "ωB97M(2)": -20.1, "CCSD(T)": -20.1}, {"member": "NbBr4", "note": "In ωB97M-V at 300 °C the fastest is NbBr4 → NbBr3 + Br, which has only a ceiling. It's for single molecules, with no oligomer counted.", "ωB97M-V": -13.0, "PBE0-D3(BJ)": -14.5, "r²SCAN-D4": -15.5, "ωB97M(2)": -14.6, "CCSD(T)": -14.2}, {"member": "MoBr4", "note": "In ωB97M-V at 300 °C the fastest is MoBr4 → MoBr3 + Br, which has only a ceiling. Each channel is weighted by the share of the formula units that are in its reactant. Its own record has doubts.", "ωB97M-V": -7.7, "PBE0-D3(BJ)": -9.6, "r²SCAN-D4": -11.4, "ωB97M(2)": -9.8, "CCSD(T)": -9.0}, {"member": "HfBr4", "note": "In ωB97M-V at 300 °C the fastest is HfBr4 → HfBr3 + Br, which has only a ceiling. Each channel is weighted by the share of the formula units that are in its reactant.", "ωB97M-V": -21.4, "PBE0-D3(BJ)": -22.1, "r²SCAN-D4": -22.6, "ωB97M(2)": -22.7, "CCSD(T)": -22.6}, {"member": "TaBr4", "note": "In ωB97M-V at 300 °C the fastest is TaBr4 → TaBr3 + Br, which has only a ceiling. It's for single molecules, with no oligomer counted. Its own record has doubts.", "ωB97M-V": -15.8, "PBE0-D3(BJ)": -16.9, "r²SCAN-D4": -17.5, "ωB97M(2)": -17.2, "CCSD(T)": -16.8}, {"member": "WBr4", "note": "In ωB97M-V at 300 °C the fastest is WBr4 → WBr3 + Br, which has only a ceiling. It's for single molecules, with no oligomer counted.", "ωB97M-V": -10.9, "PBE0-D3(BJ)": -12.3, "r²SCAN-D4": -13.7, "ωB97M(2)": -12.7, "CCSD(T)": -11.9}], "agreement": {"margin": 0.5, "all methods": {"on_each_member's_sign": {"agree": 7, "disagree": 0}, "on_each_pair's_order": {"agree": 20, "disagree": 1}}, "PBE0-D3(BJ) against ωB97M-V": {"on_each_member's_sign": {"agree": 7, "disagree": 0}, "on_each_pair's_order": {"agree": 21, "disagree": 0}, "mean_difference": -1.46, "mean_absolute_difference_as_percent_of_the_mean_size": 10.5, "mean_absolute_difference_in_changes_between_members_as_percent_of_their_mean_size": 11.3}, "r²SCAN-D4 against ωB97M-V": {"on_each_member's_sign": {"agree": 7, "disagree": 0}, "on_each_pair's_order": {"agree": 20, "disagree": 1}, "mean_difference": -2.71, "mean_absolute_difference_as_percent_of_the_mean_size": 19.6, "mean_absolute_difference_in_changes_between_members_as_percent_of_their_mean_size": 26.4}, "ωB97M(2) against ωB97M-V": {"on_each_member's_sign": {"agree": 7, "disagree": 0}, "on_each_pair's_order": {"agree": 20, "disagree": 0, "too_close_to_tell": 1}, "mean_difference": -1.93, "mean_absolute_difference_as_percent_of_the_mean_size": 13.9, "mean_absolute_difference_in_changes_between_members_as_percent_of_their_mean_size": 16.3}, "CCSD(T) against ωB97M-V": {"on_each_member's_sign": {"agree": 7, "disagree": 0}, "on_each_pair's_order": {"agree": 20, "disagree": 1}, "mean_difference": -1.49, "mean_absolute_difference_as_percent_of_the_mean_size": 10.7, "mean_absolute_difference_in_changes_between_members_as_percent_of_their_mean_size": 12.3}}}]}